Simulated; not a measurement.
{"formula": "SbP3O9", "space_group": "C222_1", "property": "spin–orbit splittings at the band edges", "method": {"name": "r²SCAN with spin–orbit coupling", "program": "dft", "known_error": "In our tests on 11 semiconductors with no atom heavier than tellurium, r²SCAN's split-off energies were typically 5% under the measured ones (in Carrier and Wei, arXiv:cond-mat/0403409), while its gaps are usually too narrow, and its spin splittings have had only one test against measurement (Sakano et al., arXiv:1205.3005)."}, "notes": ["The bands, and so the gap, were made self-consistent with spin–orbit coupling, with no atom moved.", "Coordinates of k are in the reciprocal axes of the conventional cell.", "The remaining notes are on the crystal's structure and ground state.", "The gap in r²SCAN is typically 20 to 30% too narrow, by our tests.", "With spin–orbit coupling a gap in r²SCAN is usually too narrow, so it needn't be nearer the real one than the gap without."], "structure": {"cell": {"a": 8.684, "b": 11.261, "c": 7.062}, "sites": [["Sb", "4a", 0.1589, 0, 0], ["P", "4a", 0.7316, 0, 0], ["P", "8c", 0.0174, 0.325, 0.4577], ["O", "4b", 0, 0.3778, 0.25], ["O", "8c", 0.0056, 0.1964, 0.0303], ["O", "8c", 0.119, 0.3942, 0.94], ["O", "8c", 0.1674, 0.3747, 0.5334], ["O", "8c", 0.1819, 0.0279, 0.6777]], "relaxed_in": "r²SCAN", "starting_structure": "a guess, made by putting other elements into another crystal's structure, and relaxing or resizing it with learned potentials"}, "values": {"r²SCAN_gap_without_the_coupling_eV": 5.22, "r²SCAN_gap_with_the_coupling_eV": 5.07, "valence_top_at": "near k = (0, 1, 0.46)", "conduction_bottom_at": "near k = (0.5, 0.5, 0.4)", "valence_spin_splitting_meV": 5, "valence_spin_splitting_coefficient_α_eV_Å": 0.11, "conduction_spin_splitting_meV": 33}, "ground_state": {"method": "r²SCAN", "program": "dft", "energy_above_hull_meV_per_atom": 9, "magnetic_order": "none"}, "notes_on_the_results": {"notes": ["Without the coupling, neither edge is a threefold level that lies clear of the other bands, so no split-off energy is given.", "Spins at the valence edge: the band's two branches lie 4.6 meV apart. The edge lies 0.037 Å⁻¹ from the zone-boundary point k = (0, 1, 0.5), where time reversal makes them meet, and 1.3 meV higher than the band there. Near that point they part by 2αk, with a linear coefficient α of 0.11 eV Å along [0 0 1] and next to nothing across it. The spins keep mostly to one axis, along [0 0 1]. Their component along it makes up 100% of their squared length, with each direction of k weighted by its splitting squared. Rashba's pattern makes up 0% of the spins' squared length, with the same weights.", "Spins at the conduction edge: the band's two branches lie 33 meV apart. The edge lies 0.093 Å⁻¹ from the zone-boundary point k = (0.5, 0.5, 0.5), where time reversal makes them meet, and 49 meV lower than the band there. That is more than the splitting, so the edge has been moved by something else, and no linear coefficient describes it. Close to that point the band's branches part by 2αk, with α of 1.08 eV Å along [0 0 1] and next to nothing across it, which doesn't count as the edge's.", "The remaining notes are on the crystal's structure and ground state.", "An estimate puts this formula's other structure higher. It rests on a stored DFT result in the DFT code's r²SCAN+rVV10, shifted by a fit to the scale of the DFT code's r²SCAN. Only the shift depends on a structure that a learned potential relaxed."]}, "run_times": {"this_property": ["r²SCAN+SOC single point with band energies (26 atoms, 32 k-points, with a search for the band edges over many further k-points): 82 s on 16 vCPUs (AMD EPYC)."]}}